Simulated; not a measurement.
{"formula": "MgNi2In2", "space_group": "Pmmn", "property": "Bader charges", "method": {"name": "r²SCAN, with Bader's analysis of the density", "program": "our DFT code", "known_error": "In our tests on over 100 crystals, our DFT code's and VASP's mean charges of an element differed by 0.01 e in the median, and by about 0.3 e at most, in perchlorates, where our DFT code's match a calculation with all the electrons."}, "notes": ["Sites are numbered by element in the order of the structure's list, and are given only where an element's atoms differ by 0.05 e or more.", "A Bader charge is not an oxidation state: in a salt it's usually smaller, and in an alloy it also counts how the atoms share the space.", "Our own script averages the atoms' charges, and gives any maximum of the density on a bond between two like atoms of a non-metal or metalloid to those atoms.", "Electrons between the atoms, as in an electride, count as an atom's unless the density has a maximum there."], "caution": "The crystal's structure or ground state is in some doubt; see the notes after the results.", "structure": {"origin_choice": 2, "cell": {"a": 4.314, "b": 4.334, "c": 9.208}, "sites": [["Mg", "2a", 0.25, 0.25, 0.1704], ["Ni", "2b", 0.25, 0.75, 0.0117], ["Ni", "2b", 0.25, 0.75, 0.3296], ["In", "2a", 0.25, 0.25, 0.4985], ["In", "2a", 0.25, 0.25, 0.8323]], "relaxed_in": "r²SCAN", "starting_structure": "a calculated one from the Alexandria database"}, "values": {"mean_charges_e": {"Mg": 1.56, "Ni": -0.86, "In": 0.07}, "charges_of_unlike_sites_e": {"In1": 0.19, "In2": -0.05}, "mean_basin_volumes_Å3": {"Mg": 6.0, "Ni": 18.1, "In": 22.0}}, "ground_state": {"method": "r²SCAN", "program": "our DFT code", "energy_above_hull_meV_per_atom": 42, "magnetic_order": "none"}, "notes_on_the_results": {"notes": ["The remaining notes are on the crystal's structure and ground state.", "Another structure of this formula, one built by analogy with a form of MgPd₂In₂, in space group P-3m1, lies 37 meV per atom below the crystal."]}, "run_times": {"this_property": ["Our DFT code, r²SCAN single point with Bader charges (10 atoms, 512 k-points): 40 s on 4 vCPUs (AMD EPYC)."]}}